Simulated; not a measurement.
{"formula": "AgPdSbS3", "space_group": "P2_12_12_1", "property": "band gap", "method": {"name": "HSE06, without phonons or spin–orbit coupling, but for the values that name the coupling", "program": "dft", "known_error": "In our tests on nine compounds of Pd, Pt or Ir without moments, none an oxide, fluoride or chloride, HSE06 missed the measured gap by 0.3 eV on average, either way."}, "notes": ["HSE06's band edges were sought on its k-mesh, at points where the ground state's bands lie at or near their edges, and where its own levels pointed to a narrower gap. So a place that symmetry doesn't fix is usually taken from those bands, and is only rough.", "The change that spin–orbit coupling makes to the gap is from HSE06 made self-consistent with it.", "Coordinates of k are in the reciprocal axes of the conventional cell."], "values": {"band_gap_eV": 1.61, "gap_type": "indirect", "valence_top_at": "near k = (0.43, 0.2, 0)", "conduction_bottom_at": "near k = (0.33, 0, 0)", "least_direct_gap_eV": 1.66, "least_direct_gap_at": "near k = (0.36, 0, 0)", "band_gap_with_spin_orbit_eV": 1.59, "least_direct_gap_with_spin_orbit_eV": 1.64}, "structure": {"cell": {"a": 5.097, "b": 7.929, "c": 13.445}, "sites": [["Ag", "4a", 0.047, 0.1268, 0.4349], ["Pd", "4a", 0.014, 0.6169, 0.7475], ["Sb", "4a", -0.0059, 0.1443, 0.127], ["S", "4a", 0.17, 0.1322, 0.9136], ["S", "4a", 0.2252, 0.3624, 0.7121], ["S", "4a", 0.2077, 0.6024, 0.9054]], "relaxed_in": "r²SCAN", "starting_structure": "a calculated one from the Open Quantum Materials Database"}, "ground_state": {"method": "r²SCAN", "program": "dft", "energy_above_hull_meV_per_atom": 1, "band_gap_eV": 0.94, "band_gap_with_spin_orbit_eV": 0.93, "magnetic_order": "none"}, "notes_on_the_results": {"notes": ["At their nearest, the two edges' k-points lie 0.20 Å⁻¹ apart."]}, "run_times": {"this_property": ["HSE06 single point with band energies (24 atoms, 30 k-points, bands at 11 k-points): 92 s on 32 vCPUs (AMD EPYC).", "HSE06 single point with band energies (24 atoms, 8 k-points, bands at 3 k-points): 50 s on 16 vCPUs (AMD EPYC).", "HSE06+SOC single point with band energies (24 atoms, 8 k-points, bands at 3 k-points): 3.9 min on 32 vCPUs (AMD EPYC).", "Together these used 3.1 vCPU-hours."]}}